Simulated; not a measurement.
{"formula": "C7H8O2S", "space_group": "P-1", "property": "Bader charges", "method": {"name": "r²SCAN+rVV10, with Bader's analysis of the density", "program": "our DFT code", "known_error": "In our tests on over 100 crystals, our DFT code's and VASP's mean charges of an element differed by 0.01 e in the median, and by about 0.3 e at most, in perchlorates, where our DFT code's match a calculation with all the electrons."}, "notes": ["Sites are numbered by element in the order of the structure's list, and are given only where an element's atoms differ by 0.05 e or more.", "A Bader charge is not an oxidation state: in a salt it's usually smaller, and in an alloy it also counts how the atoms share the space.", "Our own script averages the atoms' charges, and gives any maximum of the density on a bond between two like atoms of a non-metal or metalloid to those atoms.", "The remaining notes are on the crystal's structure and ground state.", "In a crystal of molecules, the gap in r²SCAN+rVV10 was typically 35 to 45% narrower than by G₀W₀ in our tests."], "structure": {"cell": {"a": 7.462, "b": 7.532, "c": 7.836, "alpha": 61.42, "beta": 63.9, "gamma": 89.05}, "sites": [["C", "2i", 0.0115, 0.2708, 0.0064], ["C", "2i", 0.0465, 0.7486, 0.1383], ["C", "2i", 0.0488, 0.7695, 0.427], ["C", "2i", 0.0682, 0.2403, 0.6717], ["C", "2i", 0.2353, 0.3063, 0.9406], ["C", "2i", 0.2481, 0.765, 0.3121], ["C", "2i", 0.3656, 0.2109, 0.412], ["H", "2i", -0.0078, 0.7753, 0.5766], ["H", "2i", 0.257, 0.3544, 0.0422], ["H", "2i", 0.2837, 0.1616, 0.9674], ["H", "2i", 0.2842, 0.0663, 0.4508], ["H", "2i", 0.3304, 0.4242, 0.764], ["H", "2i", 0.37, 0.3443, 0.2655], ["H", "2i", 0.3688, 0.7683, 0.3523], ["H", "2i", 0.522, 0.2049, 0.3809], ["O", "2i", 0.1199, 0.7401, 0.8213], ["O", "2i", 0.267, 0.2372, 0.5993], ["S", "2i", 0.2981, 0.7534, 0.0839]], "relaxed_in": "r²SCAN+rVV10", "starting_structure": "a measured one from the Crystallography Open Database"}, "values": {"mean_charges_e": {"C": 0.22, "H": 0.07, "O": -1.19, "S": 0.28}, "charges_of_unlike_sites_e": {"C1": 1.03, "C2": -0.21, "C3": 0.01, "C4": 0.61, "C5": -0.05, "C6": -0.28, "C7": 0.41, "H1": 0.12, "H2": 0.03, "H3": 0.05, "H4": 0.06, "H5": 0.05, "H6": 0.03, "H7": 0.12, "H8": 0.09}, "mean_basin_volumes_Å3": {"C": 9.3, "H": 6.1, "O": 15.4, "S": 23.5}}, "ground_state": {"method": "r²SCAN+rVV10", "program": "our DFT code", "energy_above_hull_meV_per_atom": 213, "magnetic_order": "none"}, "notes_on_the_results": {"notes": ["The remaining notes are on the crystal's structure and ground state.", "Its volume ends 9% smaller than in the measured structure from which it began. The calculation leaves out thermal and zero-point expansion."]}, "run_times": {"this_property": ["Our DFT code, r²SCAN+rVV10 single point with Bader charges (36 atoms, 120 k-points): 20 s on 16 vCPUs (AMD EPYC)."]}}